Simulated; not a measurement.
{"formula": "HgCdCl2", "space_group": "R-3m", "property": "orbital make-up of the electronic states", "method": {"name": "r²SCAN+rVV10, with Löwdin's projections of the states", "program": "our DFT code", "known_error": "In our tests on 61 crystals, our DFT code and VASP agreed within 0.05 eV on a centre and 1 point on a share nine times in ten, but another choice of orbitals often changes a share by 10 to 60% of itself, and typically moves a centre by 0.1 eV, or by 0.3 for an early metal's d and 0.7 for a metal's p."}, "notes": ["Our DFT code projects the states on free atoms' orbitals, made orthogonal by Löwdin's method, and our own script averages over energy, so counts and shares are approximate.", "A shell's centre is the mean energy of the middle 80% of its filled states, over all its element's atoms, and its marks are the means around their 10% and 90% points. Its count includes its share of the bonds, so a formally empty shell has one too.", "In our tests against measurement (in arXiv:1505.05245 and arXiv:2007.11150), r²SCAN put the d states of Zn and Cd 1.6 to 3.2 eV too high.", "Energies are from the valence-band top, and states are counted down to −17 eV. A shell may have gaps between its marks, so its centre is a mean and needn't be a level. Weight in a distant band can pull a mark far out, and the centre too.", "The shares of the highest filled and the lowest empty state are means over any states that are degenerate with them. Those within 0.3 eV can differ, since a flatter band nearby can outweigh that state.", "These states are calculated without spin–orbit coupling, which would split Hg 5d.", "The remaining notes are on the crystal's structure and ground state.", "The gap of a halide in r²SCAN+rVV10 is typically 25 to 35% too narrow, by our tests."], "caution": "Some of these results are doubtful; see the notes after them.", "structure": {"cell": {"a": 3.772, "c": 26.959}, "sites": [["Hg", "3a", 0, 0, 0], ["Cd", "3b", 0, 0, 0.5], ["Cl", "6c", 0, 0, 0.2212]], "relaxed_in": "r²SCAN+rVV10", "starting_structure": "a calculated one from the Alexandria database"}, "values": {"filled_shells": {"Hg 5d": {"electrons_per_atom": 10.0, "centre_eV": -4.68, "lower_mark_eV": -4.9, "upper_mark_eV": -4.4}, "Cd 4d": {"electrons_per_atom": 10.0, "centre_eV": -9.05, "lower_mark_eV": -9.3, "upper_mark_eV": -8.4}, "Cl 3p": {"electrons_per_atom": 5.6, "centre_eV": -4.11, "lower_mark_eV": -6.1, "upper_mark_eV": -2.9}}, "shares_within_0.3_eV_of_the_valence_band_top_percent": {"Cl 3p": 2, "Hg 5d": 1, "the rest": 97}, "shares_within_0.3_eV_of_the_conduction_band_bottom_percent": {"Cl 3p": 19, "the rest": 81}, "shares_of_the_highest_filled_state_percent": {"Cl 3p": 2, "the rest": 97}, "shares_of_the_lowest_empty_state_percent": {"Cl 3p": 17, "the rest": 83}}, "ground_state": {"method": "r²SCAN+rVV10", "program": "our DFT code", "energy_above_hull_meV_per_atom": 77, "magnetic_order": "none"}, "notes_on_the_results": {"notes": ["The rest of the states lies in shells that aren't named, such as most elements' outer s, or in no orbital, as between the atoms. At the valence-band top and conduction-band bottom it is so large that the named shells are a poor description. Most metals' empty p shells aren't projected on, so their neighbours' counts and shares take in part of that weight.", "The remaining notes are on the crystal's structure and ground state.", "The crystal's relaxation began in space group C2/m with 4 atoms in the primitive cell, and ended within 0.03 Å of the higher symmetry of space group R-3m."]}, "run_times": {"this_property": ["Our DFT code, r²SCAN+rVV10 single point with density of states (4 atoms, 8×8×8 k-mesh, 17×17×17 k-mesh for the density of states): 38 s on 16 vCPUs (Intel Xeon)."]}}